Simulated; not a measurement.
{"formula": "Sc4CoPt", "space_group": "C2/c", "property": "magnetic ground state among collinear orders", "method": {"name": "r²SCAN", "program": "dft", "known_error": "On metals of V to Ni other than oxides and halides in our tests, it told rightly whether a magnet has a net moment or is an antiferromagnet in 82 of 96, made strong magnets' net moments 14% too large on average, and gave moments to 13 of 22 that have no magnetic order. Its competing phases and elements may have used any of our builds. Put on one zero, their energies agreed within 0.13 meV per atom in nine of ten, but about one magnetic run in fifty ended in another state."}, "notes": ["The moments are spins alone, and a site's is that within a sphere whose radius is about 0.4 of its atom's shortest bond.", "A label such as Sc1 counts that element's sites, in the structure's order.", "The values with spin–orbit coupling rest on a further run, with no atom moved and the spins started along c. All the others leave it out.", "r²SCAN puts the magnetic metals Cr, Fe and Co too low in energy beside many of their compounds, so one that has been made can seem unstable, most of all where that element is among its competing phases.", "Plain r²SCAN's moments in the antiferromagnetic metals that we tested were about right where the measured ones are large, but 1 to 2 μB too high where those are about 2 μB or less. Plain r²SCAN also gives moments, small or large, to many metals that have no magnetic order."], "caution": "Some of these results are doubtful; see the notes after them.", "values": {"magnetic_order": "antiferromagnetic", "kind_of_order_is_decided_in_this_method": true, "net_moment_μB_per_formula_unit": 0.0, "site_moments_μB": {"Sc1": [0.17, -0.17], "Sc2": [0.15, -0.15], "Co": [0.53, -0.53]}, "with_spin_orbit": {"sizes_of_spin_moments_μB": {"Sc": 0.16, "Co": 0.52}}, "without_it_on_the_same_k_points": {"sizes_of_spin_moments_μB": {"Sc": 0.16, "Co": 0.52}}, "list_of_orders": [{"order": "the ground state's order (spins opposed in all of the Co–Sc1 pairs at 2.68 Å, none of the Co–Co pairs at 2.80 Å, 1/3 of the Sc1–Sc1 pairs at 3.29 Å and all of the Co–Co pairs at 7.05 Å)", "energy_meV_per_magnetic_atom": -3.3}, {"order": "parallel spins on Co", "energy_meV_per_magnetic_atom": 0}, {"order": "spins opposed in all of the Co–Sc1 pairs at 2.68 Å, none of the Co–Co pairs at 2.80 Å, 1/6 of the Sc1–Sc1 pairs at 3.29 Å and half of the Co–Co pairs at 7.05 Å", "energy_meV_per_magnetic_atom": 7.7}]}, "structure": {"cell": {"a": 8.156, "b": 12.113, "c": 5.611, "beta": 120.28}, "sites": [["Sc", "8f", 0.1229, 0.1742, 0.0917], ["Sc", "8f", 0.2052, 0.4352, 0.2914], ["Co", "4e", 0, 1.0004, 0.25], ["Pt", "4e", 0, 0.6376, 0.25]], "relaxed_in": "r²SCAN", "starting_structure": "a calculated one from the Alexandria database"}, "ground_state": {"method": "r²SCAN", "program": "dft", "energy_above_hull_meV_per_atom": 62}, "notes_on_the_results": {"notes": ["By their coarse meshes of k-points, the list's energies can be several meV off.", "Spins are parallel out to 5.61 Å, and opposed in all of the Co–Co pairs at 7.05 Å and in none at 7.16 Å. The spins form alternating (010) layers, 6.1 Å apart.", "This is the lowest state found from 12 collinear starts. The list's distances and energies, per Co, are from rougher runs with fewer k-points, on the structure relaxed from parallel spins. With the two compared states relaxed and with the full k-points, this state lies 4.4 meV per Co below the state whose large Co spins are parallel. The list leaves out further states, from +24 up."]}}